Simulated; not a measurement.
{"formula": "Sr2Si5N8", "space_group": "Pmn2_1", "property": "second-order optical susceptibility", "method": {"name": "r²SCAN perturbation theory to third order, for the electrons at low frequency with the ions held", "program": "The DFT code for the response for the crystal's structure, with our own scripts for the figures over directions", "known_error": "In our tests on 17 crystals with gaps over 1.5 eV in r²SCAN, a main entry was typically 15% from the one measured with infrared light and at worst 3 times it, in NaNO₂, and small entries were far rougher."}, "notes": ["The response has local fields but no excitons, and keeps r²SCAN's own gap, which is about 3.8 eV on its k-mesh, though a mesh can miss the band edges.", "d is half of χ⁽²⁾, in Voigt's notation with x, y and z along a, b and c. Symmetry, and Kleinman's at low frequency, gives the entries that aren't listed, and all change sign in the inverted crystal.", "A powder's d is Kurtz and Perry's root mean square over orientations, which ignores phase matching. The largest d is a size, without its sign.", "Miller's ratio is the powder's d over the cube of the mean linear susceptibility.", "The remaining notes are on the crystal's structure and ground state.", "The gap in r²SCAN is typically 20 to 30% too narrow, by our tests."], "values": {"powder_d_pm_per_V": 1.38, "largest_d_with_pump_and_harmonic_polarised_alike_pm_per_V": 2.08, "light_polarised_for_that_d": "at θ = 55° from z and φ = 0° from x", "d_pm_per_V": {"d31": -1.82, "d32": -0.9, "d33": 0.12}, "refractive_indices_for_light_polarised": {"along a": 2.061, "along b": 2.082, "along c": 2.063}, "miller_ratio_pm_per_V": 0.039}, "structure": {"cell": {"a": 5.707, "b": 6.834, "c": 9.331}, "sites": [["Sr", "2a", 0, 0.117, 0], ["Sr", "2a", 0, 0.1285, 0.3682], ["Si", "2a", 0, 0.5801, 0.9071], ["Si", "2a", 0, 0.5982, 0.4663], ["Si", "2a", 0, 0.9453, 0.6907], ["Si", "4b", 0.2482, 0.6672, 0.1854], ["N", "2a", 0, 0.414, 0.5951], ["N", "2a", 0, 0.5746, 0.0965], ["N", "2a", 0, 0.8093, 0.8462], ["N", "2a", 0, 0.8255, 0.5299], ["N", "4b", 0.2473, 0.0872, 0.6964], ["N", "4b", 0.2494, 0.5559, 0.3573]], "relaxed_in": "r²SCAN", "starting_structure": "a calculated one from the Materials Project"}, "ground_state": {"method": "r²SCAN", "program": "dft", "energy_above_hull_meV_per_atom": 0, "magnetic_order": "none"}, "notes_on_the_results": {"notes": ["The structure was relaxed with older ones."]}, "run_times": {"this_property": ["r²SCAN DFPT Raman tensors and χ⁽²⁾ with their ground state (30 atoms, 18 k-points, further k-points of its own for the field's response): 2.5 min on 16 vCPUs (Intel Xeon)."]}}